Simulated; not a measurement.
{"formula": "InUF6", "space_group": "Fm-3m", "property": "refractive index and optical absorption", "method": {"name": "r²SCAN+U by independent particles, moved to HSE06's gap, without excitons, local fields, phonons or spin–orbit coupling", "program": "dft", "known_error": "We have no test on magnets, and in our tests on 54 other crystals with direct gaps over 1.2 eV, it missed the refractive index measured below the gap by 3% on average."}, "notes": ["Spin–orbit coupling, which is left out, splits a partly filled f shell, and may change the gap and this spectrum markedly.", "The onsets share the error of HSE06's gap. We have no test on such magnets, and in our tests on four magnetic dioxides of actinides HSE06 missed the measured gap by 0.3 eV on average.", "The remaining notes are on the crystal's structure and ground state.", "The ground state's moments on uranium are the spins alone, without the orbital moments that spin–orbit coupling brings. The real moments on uranium, and their order, may be quite different, or they may vanish.", "In our tests on UO₂, CeO₂ and CeF₃, the gap in r²SCAN+U was about 1 to 3 eV too narrow (against the measured gaps in Chen and Kaltsoyannis, J. Phys. Chem. C 126, 11426, 2022; Lukens et al., Chemical Science, 2023; and Itoh et al., Journal of Luminescence, 2009).", "With spin–orbit coupling a gap in r²SCAN+U is usually too narrow, so it needn't be nearer the real one than the gap without.", "r²SCAN+U can choose the wrong magnetic order, or give one to a crystal that really has none."], "caution": "Some of these results are doubtful; see the notes after them.", "values": {"refractive_index_at_long_wavelengths": 1.57, "electronic_permittivity": 2.45, "refractive_index_at_589_nm": 1.65, "abbe_number": 7.1, "onset_of_direct_absorption_at_1_per_μm_eV": 3.22, "onset_above_band_gap_eV": 0.08, "onset_of_direct_absorption_at_10_per_μm_eV": 3.27, "direct_absorption_at_589_nm_per_μm": 0, "efficiency_of_an_ideal_solar_cell_0.5_μm_thick_by_direct_absorption_percent": 2.0}, "structure": {"cell": {"a": 9.594}, "sites": [["In", "4a", 0, 0, 0], ["U", "4b", 0.5, 0.5, 0.5], ["F", "24e", 0.2826, 0, 0]], "relaxed_in": "r²SCAN+U (U = 1 eV on uranium)", "starting_structure": "a calculated one from the Alexandria database"}, "ground_state": {"method": "r²SCAN+U", "program": "dft", "energy_above_hull_meV_per_atom": 182, "magnetic_order": "antiferromagnetic"}, "notes_on_the_results": {"notes": ["Every transition is moved up by 0.66 eV, which makes the least direct gap 3.14 eV, as in HSE06. That is also its band gap.", "The transition across r²SCAN+U's least direct gap is forbidden or nearly so: its Kane energy 2|p|²/m is under 0.01 eV. The first transition at that point whose mean Kane energy is 1 eV or more lies 2.77 eV higher.", "The polarisations' onsets lie close together: their spread, from where one reaches 1 per μm to where all do, is 0.03 eV.", "Up to 10 eV, the mean ε₂, smoothed by 0.1 eV, has 7 peaks, of which the lowest in energy and the most prominent are 4.7 at 3.4 eV, 2.2 at 4.1 eV, 5.4 at 6.8 eV and 1.9 at 7.9 eV.", "Sunlight (AM1.5G) offers 1.2 mA/cm² above the band gap of 3.14 eV, of which a film 500 nm thick on a mirror, with no reflection at its front, absorbs 0.8. With only the radiative loss of a perfect absorber with that gap, a film's efficiency would be 2.0%.", "In a magnet one shift for all transitions is crude, and those within an ion's own shell, which colour many such crystals, are missing. Its magnetic order, with its orbitals, has less symmetry than the given structure, and so adds to any difference between polarisations. Domains, or warmth, would average that part out. With uranium, spin–orbit coupling could lower the edge by anything from almost nothing to about 1.2 eV, and no value from this spectrum is corrected for that. If p, d or f levels of uranium form a band edge, spin–orbit coupling mixes them, which can brighten a weak or forbidden transition, though not one that parity forbids. r²SCAN+U misplaces the f levels of uranium, so the transitions from or to them are unreliable.", "The order of its spins splits polarisations that the given structure makes alike, so the spread of the onsets is unsure, and the birefringence may owe something to that order."]}, "run_times": {"this_property": ["HSE06 single point with band energies (16 atoms, 25 k-points, bands at 3 k-points, spin-polarised): 2.4 min on 16 vCPUs (AMD EPYC).", "HSE06 single point with band energies (16 atoms, 25 k-points, bands at 3 k-points, spin-polarised): 2.5 min on 32 vCPUs (Intel Xeon).", "PBEsol+U single point, 2 runs (16 atoms, 16 k-points, spin-polarised): 5 s each on 4 vCPUs (AMD EPYC).", "PBEsol+U search for the lowest filling of the orbitals (16 atoms, 16 k-points, spin-polarised, light settings): 36 s on 4 vCPUs (AMD EPYC).", "r²SCAN+U single point with independent-particle optics, 2 runs (16 atoms, 108 k-points, spin-polarised): 14 s (1 k-point for the optics, 54 empty bands) and 6.0 min (103 empty bands, k·p interpolation between the k-points) on 16 vCPUs.", "Together these used 3.7 vCPU-hours."]}}